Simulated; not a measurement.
{"formula": "CuInTeS", "space_group": "Cc", "property": "refractive index and optical absorption", "method": {"name": "r²SCAN+rVV10 by independent particles, moved to HSE06's gap, without excitons, local fields, phonons or spin–orbit coupling", "program": "dft", "known_error": "In our tests on 54 crystals with direct gaps over 1.2 eV, it missed the refractive index measured below the gap by 3% on average, while Abbe numbers were about a quarter too high, and absorption near the edge was often only half the measured."}, "notes": ["The onsets share the error of HSE06's gap. In our tests on 80 compounds of Cu or Ag, HSE06 missed the measured gap by 0.35 eV on average, and was usually too narrow.", "The remaining notes are on the crystal's structure and ground state.", "The ground state's two gaps alone don't show whether spin–orbit coupling has inverted the bands.", "r²SCAN+rVV10 puts Cu's and Ag's filled d levels too high, so such a compound's gap is typically 0.6 to 1.1 eV too narrow, and can close."], "caution": "Some of these results are doubtful; see the notes after them.", "structure": {"cell": {"a": 8.259, "b": 8.259, "c": 7.166, "beta": 125.06}, "sites": [["Cu", "4a", 0, 0.0969, 0], ["In", "4a", 0.0433, 0.3608, 0.5006], ["Te", "4a", 0.379, 0.1436, 0.2489], ["S", "4a", 0.4136, 0.3881, 0.7515]], "relaxed_in": "r²SCAN+rVV10", "starting_structure": "a calculated one from the Open Quantum Materials Database"}, "values": {"refractive_index_at_long_wavelengths": 3.04, "electronic_permittivity": 9.24, "refractive_index_at_589_nm": 3.54, "refractive_index_at_589_nm_by_polarisation": {"at 7° from c": 3.45, "along b": 3.55, "nearly perpendicular to the bc plane": 3.63}, "birefringence_at_long_wavelengths": 0.097, "birefringence_at_589_nm": 0.182, "abbe_number": null, "onset_of_direct_absorption_at_1_per_μm_eV": 1.13, "onset_above_band_gap_eV": 0.04, "onset_of_direct_absorption_at_10_per_μm_eV": 2.08, "direct_absorption_at_589_nm_per_μm": 10, "efficiency_of_an_ideal_solar_cell_0.5_μm_thick_by_direct_absorption_percent": 31.3}, "ground_state": {"method": "r²SCAN+rVV10", "program": "dft", "energy_above_hull_meV_per_atom": 23, "magnetic_order": "none"}, "notes_on_the_results": {"notes": ["Every transition is moved up by 0.62 eV, which makes the least direct gap 1.09 eV, as in HSE06. That is also its band gap.", "The transition across r²SCAN+rVV10's least direct gap, at Γ, is allowed: its Kane energy 2|p|²/m is 3.7 eV, as a mean over polarisations. That is summed over the 2 transitions within about 0.03 eV of the lowest. Another strong transition lies only 0.07 eV higher, and isn't counted.", "The polarisations' onsets lie close together: their spread, from where one reaches 1 per μm to where all do, is 0.06 eV.", "Up to 8 eV, the mean ε₂, smoothed, has peaks of 8.0 at 2.5 eV and 10 at 5.4 eV.", "Light of 589 nm lies above the direct gap, so the index there is the real part of a complex one, which we haven't tested and which can change fast with the wavelength. The mean index doesn't rise from 656 nm to 486, where it is 3.42 and 3.22, so it has no Abbe number.", "Sunlight (AM1.5G) offers 44.4 mA/cm² above the band gap of 1.09 eV, of which a film 500 nm thick on a mirror, with no reflection at its front, absorbs 42.7. With only the radiative loss of a perfect absorber with that gap, a film's efficiency would be 31.3%. That is as uncertain as the absorption near the edge.", "The shift exceeds the gap that it corrects, so the strength of the absorption near the edge is uncertain.", "Spin–orbit coupling, which is left out, narrows the least direct gap by 0.10 eV, and may move the onsets by as much."]}, "run_times": {"this_property": ["HSE06 single point with band energies (8 atoms, 75 k-points, bands at 1 k-point): 2.0 min on 16 vCPUs (AMD EPYC).", "r²SCAN+rVV10 single point with independent-particle optics, 2 runs (8 atoms, 144 k-points): 55 s (1 k-point for the optics, 11 empty bands) and 10 min (37 empty bands) on 4 vCPUs.", "Together these used 77 vCPU-minutes."]}}